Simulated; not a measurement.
{"material": "rock-salt MgO with 1 Be for Mg in 16 formula units, as a (111) film at −2% biaxial strain", "wanted": "its permittivity, soft modes and gap, as a capacitor's dielectric", "series": ["rock-salt MgO with 1 Be for Mg in 16 formula units, as a (hkl) film at −2% biaxial strain: the film's plane changes", "rock-salt MgO with 1 Be for Mg in 16 formula units, as a (111) film under biaxial strain: the strain changes", "rock-salt MgO with n times 1 Be for Mg, with its cations in a quasi-random order, as a (111) film at −2% biaxial strain: the share changes"], "method": "Plane-wave PAW DFT in VASP 6.6.1 (a patched build, r10), at 0 K and without spin, in a neutral periodic cell, Mg₁₅BeO₁₆. It has a cutoff of 600 eV, mostly the GW potentials, a correction for Pulay stress, and 16 k-points, moved a quarter of a step off Γ. The learned potential PET-MAD searched for distortions from 33 shaken starts, and PBEsol relaxed its lowest 2 minima and went on from the lowest. Each functional relaxed the atoms and the lattice itself, and went on downhill wherever a vibration at Γ was unstable, alone or with a strain, whose stiffness was taken from the learned potential. So only distortions with this cell's period were tried. The film is a bulk cell with no surfaces, which can stretch and shear out of its plane. Its strain is counted from the stress-free cell's lattice in the same functional, with the shear that its dopants' order gives it, and is positive in tension. Force constants are by central differences: along all 93 directions in PBEsol, and along the soft and polar ones (7 in r²SCAN+rVV10 and 13 in the LDA) in the others, with PBEsol's between the rest. Optical permittivities and Born charges are by perturbation theory, which VASP doesn't have for meta-GGAs. So each permittivity that is labelled r²SCAN+rVV10 has that functional's structure and forces, but PBEsol's optical part and Born charges on that structure. For fields of 1 MV/cm, the atoms are relaxed at fixed strain under the field's forces on their zero-field Born charges, with the symmetry that the field leaves. Gaps are on a finer mesh through Γ. A hybrid's is for the r²SCAN+rVV10 structure, as PBEsol's gap there plus the hybrid's change from it on a coarse mesh. The dielectric-dependent hybrid is PBE0 with its share of exact exchange set to 1 over PBEsol's mean optical permittivity there.", "definitions": "Permittivities are relative and at fixed strain, for one domain with classical ions at 0 K, and have no part from moving walls, hopping defects or carriers. a, b and c are the conventional axes of the ideal rock-salt structure, as this cell deforms them. Where it shears them, values along a, b and c are along the three perpendicular directions that lie nearest to them. A mean is a third of the trace. A numerical range is for every force constant being 0.1 eV/Å² stiffer or softer, and a permittivity is given as over a value where a direction that carries a dipole is too flat to resolve. The permittivity between two fields is the change in electric displacement over the change in field, each applied to the relaxed cell. An axis's soft mode is the lowest transverse vibration that gives at least a tenth of the ions' permittivity along it, or else the one that gives most. Where several give about a tenth, a slight change in the forces can change which that is. Even with no strain, a film's plane can split equal vibrations, and so their share. A negative frequency is an imaginary one. A polar distortion is one that allows a polarisation which the ions on their ideal sites wouldn't, and may be only a dopant's off-centring. Shifts are from the nearest ideal sites, less the anions' mean shift. Their polarisation has no part from the electrons, and includes that of the atoms that move around a dopant or vacancy, which isn't ferroelectricity. Space groups hold within 0.012 Å, and coordinations are Hoppe's effective ones. A cell's framework is the bonds of the cations on Mg's sites, up to 1.3 times each one's mean length. The cell counts as its phase while it keeps most of the ideal framework's bonds, gains few others, and keeps roughly its shape, so it may be tilted, distorted, or rebuilt around a dopant.", "known_errors": ["Against measurements, where the first method is judged by marks that were set beforehand. In these checks alone, a cell with any polar distortion counts as having a 1/ε of 0, since none of the measured crystals is ferroelectric.", "1/ε of rock-salt oxides at room temperature, in r²SCAN+rVV10, PBEsol and the LDA: 4 values are off by a mean 20%, 32% and 29%, or with signs −18%, −32% and −27% (mark 20%). That passes.", "1/ε between undoped oxides or their axes, in r²SCAN+rVV10, PBEsol and the LDA: 20 changes are off by 23%, 24% and 26% of their mean size (mark 50%); the sign is right in 20, 20 and 20 of 20 (mark 80%). That passes. Scored again afterwards, with each polar cell's own permittivity: 20 changes are off by 24%, 26% and 26% of their mean size; the sign is right in 20, 19 and 20 of 20.", "1/ε with doping or alloying, in rutile, perovskites and MgO, where Al in rutile has only a sign, in r²SCAN+rVV10, PBEsol and the LDA: 7 changes are off by 132%, 122% and 136% of their mean size (mark 50%); the sign is right in 8, 5 and 7 of 10 (mark 80%). That misses. Scored again afterwards, with each polar cell's own permittivity: 7 changes are off by 62%, 72% and 63% of their mean size; the sign is right in 8, 6 and 7 of 10.", "Anatase's soft mode under strain, with no measurement on strained rutile, in r²SCAN+rVV10, PBEsol and the LDA: 3 changes are off by 113%, 121% and 62% of their mean size (mark 50%); the sign is right in 3, 3 and 3 of 3 (mark 100%). That misses.", "The permittivity in a field has no check against measurements for such oxides.", "Undoped oxides' soft modes at room temperature, in r²SCAN+rVV10, PBEsol and the LDA: 11 values are off by a mean 17%, 27% and 15%, or with signs −14%, −27% and −9% (mark 15%). That misses.", "Lattice constants from rutile to RuO₂, IrO₂ and SnO₂, in r²SCAN+rVV10, PBEsol and the LDA: 6 changes are off by 10%, 17% and 16% of their mean size (mark 20%); the sign is right in 6, 6 and 6 of 6 (mark 100%). That passes.", "Undoped oxides' lattice constants at room temperature, in r²SCAN+rVV10, PBEsol and the LDA: 12 values are off by a mean 0.2%, 0.3% and 1.2%, or with signs −0.2%, −0.3% and −1.2% (mark 0.5%). That passes.", "Undoped oxides' optical permittivity, which for the first method is PBEsol's on its structure, in r²SCAN+rVV10, PBEsol and the LDA: 7 values are off by a mean 15%, 16% and 15%, or with signs 15%, 16% and 15% (mark 10%). That misses.", "Undoped oxides' gaps, mostly optical ones, in HSE06, the dielectric-dependent hybrid, r²SCAN+rVV10, PBEsol and the LDA: 18 values are off by a mean 8%, 6%, 29%, 42% and 40%, or with signs −2.6%, 3.0%, −29%, −42% and −40% (mark 10%); 11 changes are off by 38%, 20%, 38%, 48% and 43% of their mean size (mark 50%); the sign is right in 10, 11, 10, 9 and 10 of 11 (mark 80%). That passes.", "Measured films of about Mg₁₃Be₃O₁₆ have a permittivity of 18 (Lee and others), nearly twice MgO's, which this method misses: r²SCAN+rVV10 gives about 9.6, against MgO's 9.5.", "A finer k-mesh moved a soft mode's force constant by up to 0.1 eV/Å² in rutile, anatase and SrTiO₃, which is about 3% of a permittivity of 100, and 30% of one of 1,000. Equivalent axes can differ by as much. Four cases were repeated whole on finer meshes, which moved their gaps by under 1%.", "In the first 63 repeats in Quantum ESPRESSO, with other potentials, PBEsol's 1/ε differed by a median 3%. Soft crystals differed more: KTaO₃'s permittivity was about 330 here and 2,500 there, and BaO's 109 and 75.", "A doped cell is one arrangement, and not an average over them. So the arrangement, and the cell's shape, can decide the sign of a change, and of a trend with the share.", "The learned potential slightly favours polar forms. Of the first 135 cells that were searched again from another seed, two ended lower, by 1 and 4 meV per formula unit. "], "static_permittivity_normal_to_the_film": {"r²SCAN+rVV10": 9.88, "PBEsol": 10.6, "LDA": 10.3}, "static_permittivity_along_a_b_c": {"r²SCAN+rVV10": [9.21, 9.45, 9.21], "PBEsol": [9.86, 10.1, 9.86], "LDA": [9.48, 9.65, 9.48]}, "mean_static_permittivity": {"r²SCAN+rVV10": 9.29, "PBEsol": 9.94, "LDA": 9.54}, "principal_static_permittivities": {"r²SCAN+rVV10": [8.9, 9.07, 9.89], "PBEsol": [9.5, 9.67, 10.6], "LDA": [9.11, 9.23, 10.3]}, "optical_permittivity_along_a_b_c": {"PBEsol on the r²SCAN+rVV10 structure": [3.15, 3.16, 3.15], "PBEsol": [3.17, 3.17, 3.17], "LDA": [3.11, 3.11, 3.11]}, "normal to the film": {"static_permittivity's_numerical_range": {"r²SCAN+rVV10": [9.8, 9.96], "PBEsol": [10.5, 10.7], "LDA": [10.2, 10.4]}, "permittivity_between_fields_of_±1_MV_per_cm": {"r²SCAN+rVV10": 9.89, "PBEsol": 10.6, "LDA": 10.3}, "polarisation_gained_in_each_field_uC_per_cm2": {"r²SCAN+rVV10": [0.79, 0.79], "PBEsol": [0.85, 0.85], "LDA": [0.82, 0.83]}, "energy_stored_in_each_field_J_per_cm3": {"r²SCAN+rVV10": [0.39, 0.4], "PBEsol": [0.42, 0.43], "LDA": [0.41, 0.41]}}, "soft_mode_along_a_b_c_per_cm": {"r²SCAN+rVV10": [428, 389, 428], "PBEsol": [407, 369, 407], "LDA": [480, 390, 480]}, "its_share_of_the_ions'_permittivity": {"r²SCAN+rVV10": [0.18, 0.14, 0.18], "PBEsol": [0.1, 0.14, 0.1], "LDA": [0.18, 0.15, 0.18]}, "the_cell's_lowest_and_highest_optical_vibration_per_cm": {"PBEsol": [202, 690]}, "gap_eV": {"r²SCAN+rVV10": 5.81, "PBEsol": 4.73, "LDA": 5.15, "HSE06": 6.75, "dielectric-dependent hybrid": 8.19}, "dielectric-dependent_hybrid's_share_of_exact_exchange": 0.317, "space_group": {"r²SCAN+rVV10": "Cm, with a polar distortion", "PBEsol": "Cm, with a polar distortion", "LDA": "Cm, with a polar distortion"}, "a_b_c_A": {"r²SCAN+rVV10": [4.129, 4.141, 4.129], "PBEsol": [4.151, 4.163, 4.151], "LDA": [4.102, 4.112, 4.102]}, "angles_deg": {"r²SCAN+rVV10": [89.0, 88.7, 89.0], "PBEsol": [89.0, 88.7, 89.0], "LDA": [89.0, 88.8, 89.0]}, "volume_per_formula_unit_A3": {"r²SCAN+rVV10": 17.65, "PBEsol": 17.92, "LDA": 17.29}, "mean_polar_shift_of_Mg_along_a_b_c_A": {"r²SCAN+rVV10": [0.015, 0.015, 0.015], "PBEsol": [0.015, 0.015, 0.015], "LDA": [0.013, 0.014, 0.013]}, "polarisation_of_the_ions'_shifts_by_formal_charges_uC_per_cm2": {"r²SCAN+rVV10": 10.5, "PBEsol": 10.1, "LDA": 9.5}, "as_a_film": {"normal_along_a_b_c": [0.58, 0.58, 0.58], "mean_stress_in_the_plane_GPa": {"r²SCAN+rVV10": -7.9, "PBEsol": -7.3, "LDA": -8.0}, "energy_over_the_stress-free_cell_meV_per_formula_unit": {"r²SCAN+rVV10": 15.4, "PBEsol": 14.6, "LDA": 15.7}}, "what_explains_them_in_r²SCAN+rVV10": {"by_element": {"Mg": {"mean_bond_A": 2.067, "shortest_bond_A": 2.018, "coordination": 5.9, "largest_shift_A": 0.08, "mean_PBEsol_born_charge_along_a_b_c_e": [1.95, 1.95, 1.95]}, "Be": {"mean_bond_A": 1.673, "shortest_bond_A": 1.672, "coordination": 3.0, "largest_shift_A": 0.54, "mean_PBEsol_born_charge_along_a_b_c_e": [2.06, 2.05, 2.06]}, "O": {"largest_shift_A": 0.13, "mean_PBEsol_born_charge_along_a_b_c_e": [-1.96, -1.96, -1.96]}}, "framework's_bonds": {"ideal": 96, "lost": 3, "new": 0}, "valence_edge": {"over_the_mean_potential_at_the_oxygen_cores_eV": 121.52, "elements'_shares": {"O": 0.98}}, "conduction_edge": {"over_the_mean_potential_at_the_oxygen_cores_eV": 127.33, "elements'_shares": {"O": 0.5, "Mg": 0.42, "Be": 0.08}}}, "changes": {"from": "rock-salt MgO with 1 Be for Mg in 16 formula units, as a (111) film at 0% biaxial strain", "1000 over the static permittivity normal to the film": {"r²SCAN+rVV10": -2.2, "PBEsol": -2.8, "LDA": -4.9, "methods_agree_on_the_sign": "yes"}, "1000 over the mean static permittivity": {"r²SCAN+rVV10": 5.6, "PBEsol": 5.2, "LDA": 4.5, "methods_agree_on_the_sign": "yes"}, "the permittivity between fields of ±1 MV/cm normal to the film": {"r²SCAN+rVV10": 0.22, "PBEsol": 0.3, "LDA": 0.53, "methods_agree_on_the_sign": "too close to tell"}, "the gap, in eV": {"r²SCAN+rVV10": 0.22, "PBEsol": 0.2, "LDA": 0.22, "HSE06": 0.23, "dielectric-dependent hybrid": 0.26, "methods_agree_on_the_sign": "yes"}}, "r²SCAN+rVV10_structure": {"cell_A": [[4.204, 4.226, 4.204], [4.113, 4.141, -4.053], [-4.144, 4.057, -4.144]], "fractional_positions": {"Mg": "0.2429 0.0054 0.7497; 0.0038 0.2500 0.2456; 0.0040 0.0045 0.0001; 0.9985 0.7447 0.7555; 0.9983 0.4946 0.5051; 0.5022 0.2500 0.7456; 0.2429 0.5003 0.2445; 0.2495 0.7490 0.5009; 0.4932 0.9997 0.4948; 0.7568 0.9956 0.2545; 0.7486 0.2500 0.4993; 0.7586 0.4955 0.7547; 0.4932 0.7553 0.2502; 0.5024 0.5044 0.0001; 0.7485 0.7510 0.0000", "Be": "0.3201 0.2500 0.0003", "O": "0.9979 0.9968 0.5015; 0.9931 0.2500 0.7438; 0.9938 0.5056 0.0001; 0.4857 0.0192 0.0001; 0.2493 0.9944 0.2557; 0.4963 0.4985 0.4983; 0.9979 0.7485 0.2531; 0.2549 0.4808 0.7693; 0.2492 0.2500 0.5004; 0.4856 0.2500 0.2306; 0.7447 0.0015 0.7468; 0.4964 0.7515 0.7515; 0.2492 0.7497 0.0000; 0.7447 0.5032 0.2483; 0.7487 0.2500 0.0000; 0.7489 0.7503 0.4997"}}, "run_times": ["a search with the learned potential PET-MAD, 2 runs (32 atoms): 52 to 95 s each on 16 vCPUs (AMD EPYC, Intel Xeon).", "PBEsol relaxation in VASP, 5 runs (32 atoms): 82 to 150 s each on 32 vCPUs (AMD EPYC, Intel Xeon).", "PBEsol forces on displaced atoms in VASP, 11 runs (32 atoms): 275 to 604 s each on 32 vCPUs (AMD EPYC, Intel Xeon).", "r²SCAN+rVV10 relaxation in VASP, 2 runs (32 atoms): 354 to 620 s each on 32 vCPUs (AMD EPYC).", "PBEsol permittivity and Born charges by perturbation theory in VASP, 3 runs (32 atoms): 187 to 506 s each on 32 vCPUs (AMD EPYC, Intel Xeon).", "r²SCAN+rVV10 forces on displaced atoms in VASP, 9 runs (32 atoms): 332 to 782 s each on 32 vCPUs (AMD EPYC, Intel Xeon).", "r²SCAN+rVV10 relaxation under constant forces in VASP, 2 runs (32 atoms): 364 to 607 s each on 32 vCPUs (Intel Xeon).", "r²SCAN+rVV10 levels on a fine mesh in VASP (32 atoms): 116 s on 32 vCPUs (AMD EPYC).", "PBEsol relaxation under constant forces in VASP, 2 runs (32 atoms): 85 to 102 s each on 32 vCPUs (AMD EPYC).", "PBEsol levels on a fine mesh in VASP, 3 runs (32 atoms): 67 to 110 s each on 32 vCPUs (AMD EPYC).", "LDA relaxation in VASP, 2 runs (32 atoms): 99 to 165 s each on 32 vCPUs (AMD EPYC, Intel Xeon).", "LDA forces on displaced atoms in VASP, 8 runs (32 atoms): 63 to 354 s each on 32 vCPUs (AMD EPYC, Intel Xeon).", "LDA permittivity and Born charges by perturbation theory in VASP (32 atoms): 261 s on 32 vCPUs (AMD EPYC).", "LDA relaxation under constant forces in VASP, 2 runs (32 atoms): 68 to 78 s each on 32 vCPUs (AMD EPYC, Intel Xeon).", "LDA levels on a fine mesh in VASP (32 atoms): 72 s on 32 vCPUs (Intel Xeon).", "HSE06 single point in VASP, 2 runs (32 atoms): 436 to 1,023 s each on 32 vCPUs (AMD EPYC).", "dielectric-dependent hybrid single point in VASP (32 atoms): 489 s on 32 vCPUs (AMD EPYC)."]}